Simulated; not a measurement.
{"formula": "AgCu2NbSe4", "space_group": "P-42m", "property": "point defect", "of": {"defect": "Ag on Cu's site"}, "method": {"name": "r²SCAN+rVV10 supercell at one k-point, searched from several starting structures in PBEsol, corrected for its size, and set against HSE06's band edges", "program": "VASP 6.6.1, with our DFT code for the band edges and the permittivity, and pydefect 0.10.1 for the correction"}, "notes": ["Charges from +2 to −2 were calculated, in a supercell of 48 atoms whose images lie 10.0 Å apart. There, at one mean-value k-point, away from Γ, VASP relaxed 15 defect structures with PBEsol, and then, with r²SCAN+rVV10, the best at each charge that the defect held. A relaxation stops, often at its first step in the second functional, once it is predicted to gain under 4 meV more in the first or 8 meV in the second, and that gain is counted. One that runs out of steps may have up to 50 meV left. The size correction (after Kumagai and Oba) uses a static permittivity of 6.4 to 7.2 by axis.", "Where Ag has a partly filled d or f shell, its levels are less sure, since r²SCAN misplaces such a shell.", "An electron that might trap itself beside it wasn't sought. Only the nearest neighbours are listed, so longer bonds may be left out.", "The remaining notes are on the crystal's structure and ground state.", "r²SCAN+rVV10 puts Cu's and Ag's filled d levels too high, so such a compound's gap is typically 0.6 to 1.1 eV too narrow, and can close."], "structure": {"cell": {"a": 5.649, "c": 6.034}, "sites": [["Ag", "1a", 0, 0, 0], ["Cu", "2f", 0.5, 0, 0.5], ["Nb", "1c", 0, 0, 0.5], ["Se", "4n", 0.2566, 0.2566, 0.274]], "relaxed_in": "r²SCAN+rVV10", "starting_structure": "a calculated one, made by putting other elements into a structure from the Materials Project or the Crystallography Open Database and relaxing it with the learned potential PET-OMat"}, "values": {"host_band_gap_eV": 2.02, "stable_charges": [0], "transition_levels": [], "formation_energy_with_fermi_level_at_valence_band_top_eV": {"0": 0.16}, "formation_energy_with_fermi_level_in_mid_gap_eV": 0.16, "growth_for_these_energies": {"favours_the_defect": "most", "chemical_potentials_from_elements_at_0_K_eV": {"Ag": -0.1, "Cu": -0.42}, "in_equilibrium_with": ["solid Ag₂Se from the Materials Project", "solid NbSe₂ from the Materials Project", "solid NbSe₃ from the Materials Project"]}, "opposite_growth": {"chemical_potentials_from_elements_at_0_K_eV": {"Ag": -0.06, "Cu": -0.36}, "in_equilibrium_with": ["solid Cu₃NbSe₄ from the Materials Project"], "adds_to_formation_energy_eV": 0.02}}, "ground_state": {"method": "r²SCAN+rVV10", "program": "our DFT code", "energy_above_hull_meV_per_atom": 0, "magnetic_order": "none"}, "notes_on_the_results": {"notes": ["Aligned by the mean electrostatic potential, HSE06's valence-band top lies 0.42 eV below r²SCAN+rVV10's, and its conduction-band bottom 0.21 eV above r²SCAN+rVV10's, whose gap is 1.40 eV with the supercell's settings. Unless it is said below, a deep level stays put while those edges move, so its depth changes by that edge's shift.", "The defect is neutral at every Fermi level, with no level in the gap.", "At a charge of 0, it has 4 Se at 2.60 Å and 2 Nb at 2.92 Å, where Cu had 4 Se at 2.42 Å and 2 Nb at 2.82 Å."], "on_the_method": {"known_error": "This sort of defect wasn't checked systematically, but donors' levels deeper than 0.1 eV were 0.4 eV from measured ones on average, and anion vacancies' 0.6 eV; formation energies were 0.5 eV off for Schottky and Frenkel pairs, nearly all in halides, and a like calculation of neutral oxygen vacancies was 0.8 eV off."}}, "run_times": {"this_property": ["Our DFT code, r²SCAN single point, 2 runs (8 atoms): 7 s (48 k-points) and 19 s (192 k-points) on 4 vCPUs (AMD EPYC).", "Our DFT code, r²SCAN single point with band energies, 2 runs (8 atoms, 48 k-points): 14 s (bands at 20 k-points) and 38 s (bands at 41 k-points) on 4 vCPUs.", "Our DFT code, HSE06 single point with band energies (8 atoms, 5×5×5 k-mesh, bands at 7 k-points): 2.3 min on 16 vCPUs (Intel Xeon).", "Our DFT code, r²SCAN single point with band energies (8 atoms, 5×5×5 k-mesh, bands at 4 k-points): 8 s on 4 vCPUs (AMD EPYC).", "Our DFT code, r²SCAN DFPT Γ-point phonons, permittivity and Born charges with their ground state (8 atoms, 5×5×5 k-mesh, further k-points of its own for the field's response): 36 s on 16 vCPUs (Intel Xeon).", "pydefect, finite-size charge corrections, 13 runs: 2 to 3 s each on 4 vCPUs (AMD EPYC), summing to 30 s.", "Its runs, timed or not, include those on the perfect crystal, and any on an element, but not those behind its hull of competing phases."]}}